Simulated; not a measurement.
{"formula": "Rb3Ag2CaBr9", "space_group": "P-3m1", "property": "relaxed structure and formation energy", "method": {"name": "r²SCAN+rVV10", "program": "dft"}, "notes": ["A learned potential took the relaxation's first steps, and DFT finished it. No distortion of lower symmetry was looked for, except any that an order of spins or orbitals brings, so the crystal may be unstable against one.", "The hull is built from a list of measured and predicted phases of these elements, in the same method. Most of those were relaxed by a learned potential and then loosely by DFT, which in a few left the potential's cell as it was.", "In our tests the cohesive energies of 22 transition metals missed by 0.4 eV per atom on average, and a compound carries its elements' errors in proportion.", "The states at the Fermi level are averaged over about 0.1 eV.", "A label such as Rb1 counts that element's sites, in the structure's order.", "The formation energy is relative to bcc Rb, fcc Ag, fcc Ca and solid Br₂.", "Our list of phases has no other structure of this formula, so none was compared."], "caution": "Some of these results are doubtful; see the notes after them.", "structure": {"cell": {"a": 7.664, "c": 9.461}, "sites": [["Rb", "1a", 0, 0, 0], ["Rb", "2d", "1/3", "2/3", 0.3354], ["Ag", "2d", "1/3", "2/3", 0.8436], ["Ca", "1b", 0, 0, 0.5], ["Br", "3e", 0.5, 0, 0], ["Br", "6i", 0.1699, 0.8301, 0.6753]], "relaxed_in": "r²SCAN+rVV10", "before_relaxation": {"source": "a calculated one from the Alexandria database", "space_group": "P-3m1", "cell": {"a": 7.818, "c": 9.663}, "sites": [["Rb", "1a", 0, 0, 0], ["Rb", "2d", "1/3", "2/3", 0.3336], ["Ag", "2d", "1/3", "2/3", 0.8425], ["Ca", "1b", 0, 0, 0.5], ["Br", "3e", 0.5, 0, 0], ["Br", "6i", 0.1693, 0.8307, 0.6755]]}}, "values": {"formation_energy_eV_per_atom": -1.382, "energy_above_hull_meV_per_atom": 55, "cohesive_energy_eV_per_atom": 3.01, "band_gap_eV": 0.0, "states_at_fermi_level_per_eV_per_atom": 0.26, "unenhanced_sommerfeld_coefficient_mJ_per_K2_per_mol_of_atoms": 0.62, "density_g_per_cm3": 4.25, "volume_Å3_per_atom": 32.08, "magnetic_order": "none", "dimensions_of_bonding": 3, "is_polar": false, "nearest_neighbours_Å": {"Ag–Br": 2.66, "Ca–Br": 2.8, "Rb–Br": 3.81}, "neighbours": {"Rb1": "12 Br (6 at 3.81 and 6 at 3.83 Å) [RbBr₁₂ cuboctahedron]", "Rb2": "12 Br (6 at 3.83, 3 at 3.87 and 3 at 3.88 Å) [RbBr₁₂ cuboctahedron]", "Ag": "6 Br (3 at 2.66 and 3 at 2.69 Å) [AgBr₆ octahedron]", "Ca": "6 Br at 2.80 Å [CaBr₆ octahedron]", "Br1": "2 Ag at 2.66 Å (180° apart) and 4 Rb (2 at 3.83 and 2 at 3.87 Å)", "Br2": "1 Ag at 2.69 Å, 1 Ca at 2.80 Å and 4 Rb (1 at 3.81, 2 at 3.83 and 1 at 3.88 Å)"}, "lowest_mixture_of_other_formulas": [{"formula": "RbAgBr3", "space_group": "Pm-3m", "share_of_atoms": 0.667, "formation_energy_eV_per_atom": -1.045, "structure_is_by_analogy": true}, {"formula": "RbCaBr3", "space_group": "Cmcm", "share_of_atoms": 0.333, "formation_energy_eV_per_atom": -2.219, "structure_is_by_analogy": true}], "energy_above_that_mixture_meV_per_atom": 55}, "notes_on_the_results": {"notes": ["Through its 6 Br, Ag shares corners with 3 Ag (Ag–Br–Ag 180°) and 3 Ca. Through its 6 Br, Ca shares corners with 6 Ag. That count leaves out Rb.", "No lower state came from starting with parallel or opposed spins.", "Its Fermi level lies about 0.2 eV below a gap of about 3.3 eV, with 2 holes between them for every 15 atoms.", "By the formula's charges, there are holes on its Ag or its anions, which r²SCAN+rVV10 may spread too far. So the real crystal may have moments or a gap, as most other salts with such holes do in our calculations."], "on_the_method": {"known_error": "On compounds with a large volume per atom in our tests, it missed measured formation enthalpies by 0.06 eV per atom and volumes by 1.7% on average. Its competing phases and elements may have used any of our builds. Put on one zero, their energies agreed within 0.13 meV per atom in nine of ten, but about one magnetic run in fifty ended in another state."}}, "run_times": {"relaxation_and_ground_state": ["The learned potential PET-MAD, first guess at the structure, which DFT may not use (15 atoms): 10 s on 4 vCPUs (AMD EPYC).", "r²SCAN+rVV10 single point, 8 runs (15 atoms): from 11 s (36 k-points, light settings) to 31 s (36 k-points, spin-polarised, light settings) on 4 vCPUs (Intel Xeon), summing to 3.0 min.", "r²SCAN+rVV10 single point, 5 runs: from 15 s (15 atoms, 243 k-points) to 26 s (30 atoms, 32 k-points, spin-polarised, light settings) on 16 vCPUs (Intel Xeon), summing to 1.7 min.", "r²SCAN+rVV10 relaxation (15 atoms, 100 k-points, 6 steps): 30 s on 16 vCPUs (Intel Xeon).", "r²SCAN+rVV10 single point with band energies (15 atoms, 5×5×5 k-mesh, bands at 84 k-points): 20 s on 16 vCPUs (Intel Xeon).", "Together these used 53 vCPU-minutes."]}}